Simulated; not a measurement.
{"formula": "C10H5BrO3", "space_group": "P-1", "property": "band gap under pressure", "method": {"name": "r²SCAN+rVV10, from cells of slightly less and more volume with the shape and atoms relaxed, at 0 K", "program": "dft", "known_error": "In our tests of r²SCAN on nine mostly stiff crystals without moments, the gap's dE/d ln V was on average 1.0 eV from the measured one and its dE/dP 7 meV per GPa, though a soft crystal's error per GPa can be many times that."}, "notes": ["Its molecules, chains or layers are only weakly bound to one another, so the modulus, and any slope per GPa, is rough.", "The remaining notes are on the crystal's structure and ground state.", "In a crystal of molecules, the gap in r²SCAN+rVV10 was typically 35 to 45% narrower than by G₀W₀ in our tests."], "structure": {"cell": {"a": 6.511, "b": 6.762, "c": 10.261, "alpha": 71.81, "beta": 85.69, "gamma": 71.64}, "sites": [["C", "2i", 0.0297, 0.1875, 0.3378], ["C", "2i", 0.0412, 0.3054, 0.6866], ["C", "2i", 0.0651, 0.2691, 0.8342], ["C", "2i", 0.0747, 0.7416, 0.9358], ["C", "2i", 0.1234, 0.7118, 0.0796], ["C", "2i", 0.1395, 0.2013, 0.1088], ["C", "2i", 0.1857, 0.7534, 0.7059], ["C", "2i", 0.1936, 0.1625, 0.2448], ["C", "2i", 0.2393, 0.7191, 0.8405], ["C", "2i", 0.266, 0.2203, 0.8885], ["H", "2i", 0.0699, 0.1659, 0.4429], ["H", "2i", 0.1277, 0.6384, 0.3523], ["H", "2i", 0.3613, 0.1163, 0.277], ["H", "2i", 0.4056, 0.6707, 0.8759], ["H", "2i", 0.4107, 0.21, 0.8282], ["O", "2i", 0.1936, 0.2768, 0.6106], ["O", "2i", 0.3079, 0.6766, 0.1212], ["O", "2i", 0.3078, 0.1833, 0.0199], ["Br", "2i", 0.4062, 0.7187, 0.5767]], "relaxed_in": "r²SCAN+rVV10", "starting_structure": "a measured one from the Crystallography Open Database"}, "values": {"gap_slope_with_pressure_meV_per_GPa": -122, "gap_slope_with_log_volume_eV": 1.69, "least_direct_gap_slope_with_log_volume_eV": 1.29, "hydrostatic_bulk_modulus_GPa": 13.9}, "ground_state": {"method": "r²SCAN+rVV10", "program": "dft", "energy_above_hull_meV_per_atom": 308, "band_gap_eV": 2.66, "magnetic_order": "none"}, "notes_on_the_results": {"notes": ["With 2% less and more volume (steps of 0.02 in ln V), and the shape and atoms relaxed, the pressure changes by +0.29 and −0.26 GPa, which is a bulk modulus of 13.9 GPa. Each 1% of volume changes a by 0.30%, b by 0.73% and c by 0.32%, and the angles too.", "The r²SCAN+rVV10 gap changes by −31 meV when squeezed and by +37 meV when stretched, so dE/d ln V is 1.69 eV and dE/dP is −121.7 meV per GPa.", "The least direct gap changes by −25 meV when squeezed and by +27 meV when stretched, so its dE/d ln V is 1.29 eV and its dE/dP is −93.1 meV per GPa."]}, "run_times": {"this_property": ["r²SCAN+rVV10 relaxation in a fixed cell, 11 runs (38 atoms, 120 k-points): from 19 s (1 step) to 2.4 min (11 steps) on 16 vCPUs, summing to 13 min.", "r²SCAN+rVV10 single point with band energies, 3 runs (38 atoms, 24 k-points, bands at 80 k-points): 10 to 27 s each on 16 vCPUs, summing to 60 s.", "Together these used 3.7 vCPU-hours."]}}